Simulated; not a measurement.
{"formula": "Si3N4", "space_group": "P6_3/m", "property": "a calculation that gave no result", "of": {"calculation": "a search for hops in a learned potential", "settings": {"ion": "N", "by": "interstitial"}}, "method": {"name": "a search for hops in a learned potential, for the crystal as relaxed in r²SCAN", "program": "UPET 0.3.1, and the DFT code"}, "notes": ["The remaining notes are on the crystal's structure and ground state.", "The gap in r²SCAN is typically 20 to 30% too narrow, by our tests."], "caution": "Some of these results are doubtful; see the notes after them.", "structure": {"cell": {"a": 7.606, "c": 2.906}, "sites": [["Si", "6h", 0.1754, 0.406, 0.25], ["N", "2c", "1/3", "2/3", 0.25], ["N", "6h", 0.3303, 0.2991, 0.25]], "relaxed_in": "r²SCAN", "starting_structure": "a measured one from the Crystallography Open Database"}, "ground_state": {"method": "r²SCAN", "program": "dft", "energy_above_hull_meV_per_atom": 0, "magnetic_order": "none"}, "notes_on_the_results": {"notes": ["No barrier is given for interstitial N, since the search in the learned potential failed to reach the saddle of a hop that may decide the barrier, and a second search, in PET-OMat, gave no sound path either. So DFT had no sound path to calculate. The search ran in the learned potential PET-MAD, in a supercell of 84 atoms that repeats every 9.6 Å, with the crystal's lattice held. The interstitial and its saddles were then relaxed again in a cell of 168 atoms (13.2 Å), whose energies are given. The potential has no notion of charge. The interstitial can rest in several forms. Form A is at (0.23, 0.65, 0.25), with 2 Si at 1.70 to 1.81 Å and 1 N at 1.30 Å. Form B, which is 0.08 eV higher, is at (0.08, 0.63, 0.25), with 2 Si at 1.68 to 1.92 Å and 1 N at 1.36 Å. Form C, which is 0.12 eV higher, is at (0.20, 0.22, 0.11), with 2 Si at 1.67 to 1.81 Å and 1 N at 1.52 Å. Form D, which is 0.28 eV higher, is at (0.31, 0.35, 0.08), with 2 Si at 1.72 to 1.77 Å and 1 N at 1.28 Å. Energies are counted from the interstitial's lowest form. The interstitial's lowest hops are one from form B to form C, in which 2 atoms move together, by 1.02 and 0.96 Å, with its saddle at 0.34 eV (0.60 in the smaller cell); one from form A to form A, in which 2 atoms move together, by 0.77 and 0.77 Å, at 0.35 eV; one from form C to form D, of 0.96 Å, at 0.48 eV in the smaller cell; one from form D to form D, of 2.26 Å, at 0.48 eV; one from form D to form D, of 0.69 Å, at 0.51 eV. A saddle that is given only for the smaller cell couldn't be followed into the larger. Of 40 candidate hops, 10 were followed to a saddle. As the potential relaxes them, without DFT, the hops that it followed to a saddle cross the crystal along c at 0.48 eV, which is at best an upper limit. That figure doesn't count as a value. Halfway along, and roughly relaxed by the potential in the smaller cell, one hop whose saddle wasn't reached lies at 0.32 eV. The search broke down there, so that is no result. Every barrier, place, length and energy here, but the perfect crystal's, comes from structures that the learned potential relaxed and DFT didn't. Fixed settings of the search for hops, unless a run says otherwise: BFGS relaxes the defect's forms to 0.015 eV/Å or for 150 steps, whichever comes first. A band starts with 5 to 9 images between its ends, and has springs of 1 eV/Å² and the improved tangent. FIRE moves it to 0.3 eV/Å or for 25 steps, and then, with its top image climbing and looser limits for the others, to 0.04 eV/Å or for 80 steps. A band that passes a resting place is split there. A top image that hasn't settled is then moved on its own, by BFGS. A hop is given up if its ends relax to other places, if over 0.12 eV/Å is left on its top image, or if an atom jumps over 2.2 Å between images. In a larger cell BFGS relaxes each form and saddle to 0.01 eV/Å or for 110 steps, with a saddle kept from moving along its band. Any band still running 120 minutes into the search is stopped, and so is any relaxation at 180 minutes. Within one search, any second potential only recalculates the energies, with no atom moved, and its figures aren't given here.", "In hindsight, the atoms don't move in step in the hop whose moves are 0.77 and 0.77 Å, though they're said to move together. At the top of its path, at least one of them has under a third of the fastest one's pace, for the length of its move."]}, "run_times": {"this_calculation": ["The learned potential PET-MAD, relaxations and nudged elastic bands for an interstitial's hops (85 atoms, at least 10 paths, minima and saddles relaxed again with 169 atoms): 2.1 h on 16 vCPUs (AMD EPYC).", "The learned potential PET-OMat, relaxations and nudged elastic bands for an interstitial's hops (85 atoms, at least 11 paths, minima and saddles relaxed again with 169 atoms): 50 min on 16 vCPUs (AMD EPYC).", "Together these used 46 vCPU-hours."]}}